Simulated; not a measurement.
{"formula": "Ba3Y2O6", "space_group": "I4/mmm", "property": "band gap", "method": {"name": "HSE06, without phonons or spin–orbit coupling, but for the values that name the coupling", "program": "dft", "known_error": "In our tests on 150 semiconductors to which it gave 1 to 4 eV, HSE06 missed the measured gap by 0.3 eV on average, and was up to about 1 eV too narrow in ionic ones."}, "notes": ["Coordinates of k are in the reciprocal axes of the conventional cell."], "caution": "The crystal's structure or ground state is in some doubt; see the notes after the results.", "structure": {"cell": {"a": 4.374, "c": 21.475}, "sites": [["Ba", "2a", 0, 0, 0], ["Ba", "4e", 0, 0, 0.1828], ["Y", "4e", 0, 0, 0.3987], ["O", "4e", 0, 0, 0.3001], ["O", "8g", 0, 0.5, 0.0826]], "relaxed_in": "r²SCAN", "starting_structure": "a calculated one from the Materials Project"}, "values": {"band_gap_eV": 3.99, "gap_type": "direct", "valence_top_at": "zone-boundary point k = (0.5, 0.5, 0)", "conduction_bottom_at": "zone-boundary point k = (0.5, 0.5, 0)", "least_direct_gap_eV": 3.99, "band_gap_with_spin_orbit_eV": 3.99}, "ground_state": {"method": "r²SCAN", "program": "dft", "energy_above_hull_meV_per_atom": 48, "band_gap_eV": 3.0, "magnetic_order": "none"}, "notes_on_the_results": {"notes": ["Spin–orbit coupling doesn't change the gap in r²SCAN on this structure, and so is taken not to change HSE06's.", "The remaining notes are on the crystal's structure and ground state.", "Learned potentials relaxed some other structures of this formula and put them higher, and DFT didn't calculate them, so one may still be lower."]}, "run_times": {"this_property": ["HSE06 single point (11 atoms, 64 k-points): 8 s on 16 vCPUs (AMD EPYC).", "r²SCAN+SOC single point with band energies (11 atoms, 64 k-points, with a search for the band edges over many further k-points): 14 s on 16 vCPUs (AMD EPYC).", "Together these used 5.9 vCPU-minutes.", "Of these, the runs added for a study of the band edges with spin–orbit coupling (methods run: r²SCAN+SOC) used 3.7 vCPU-minutes.", "A calculation may also rest on runs that weren't added for it."]}}